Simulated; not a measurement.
{"formula": "RbCdCl3", "space_group": "Pnma", "property": "point defect", "of": {"defect": "Y on Cd's site"}, "method": {"name": "HSE06 supercell at one k-point, with the atoms held where r²SCAN+rVV10 left them after a search in PBEsol, and corrected for its size", "program": "VASP 6.6.1, with our DFT code for the band gap and the permittivities, and pydefect 0.10.1 for the correction"}, "notes": ["Charges from +1 to −1 were calculated, in a supercell of 60 atoms whose images lie 9.7 Å apart. There, at one mean-value k-point, away from Γ, VASP relaxed twelve defect structures with PBEsol, and then, with r²SCAN+rVV10, the best at each charge that the defect held. A relaxation stops, often at its first step in the second functional, once it is predicted to gain under 4 meV more in the first or 8 meV in the second, and that gain is counted. One that runs out of steps may have up to 50 meV left. The size correction (after Kumagai and Oba) uses a static permittivity of 5.5 to 7.6 by axis.", "This Y has its usual valence at a charge of +1, so at −1 the last electrons may be trapped on the host's atoms beside it. Only the nearest neighbours are listed, so longer bonds may be left out.", "The remaining notes are on the crystal's structure and ground state.", "The gap of a halide in r²SCAN+rVV10 is typically 25 to 35% too narrow, by our tests."], "caution": "Some of these results are doubtful; see the notes after them.", "values": {"host_band_gap_eV": 5.12, "stable_charges": null, "transition_levels": [{"charges": "+1/-1", "above_valence_band_eV": null, "below_conduction_band_eV": null}]}, "structure": {"cell": {"a": 8.882, "b": 4.017, "c": 14.893}, "sites": [["Rb", "4c", 0.0745, 0.25, 0.1736], ["Cd", "4c", 0.334, 0.25, 0.9434], ["Cl", "4c", 0.2125, 0.25, 0.7909], ["Cl", "4c", 0.331, 0.25, 0.5043], ["Cl", "4c", 0.4737, 0.25, 0.1012]], "relaxed_in": "r²SCAN+rVV10", "starting_structure": "a measured one from the Crystallography Open Database"}, "ground_state": {"method": "r²SCAN+rVV10", "program": "our DFT code", "energy_above_hull_meV_per_atom": 0, "magnetic_order": "none"}, "notes_on_the_results": {"notes": ["VASP then ran HSE06 on three of the defect's structures and on the perfect cell, with the atoms held. Those are the states that were stable in r²SCAN or might become so, and the hybrid hasn't tested any other charge. The valence-band top is the perfect cell's highest level, moved by r²SCAN's step from its k-point to the true top, and the gap of 5.1 eV is HSE06's by our DFT code.", "As the Fermi level rises through the gap, the defect's charge seems to go from +1 to −1. (+1/−1) isn't settled: at a charge of 0, the study in r²SCAN, with self-interaction taken out, traps its electron, and the hybrid binds it less than that study does, and by under 0.6 eV if at all, on a structure from that study. Whatever that state's energy, the charges +1 and −1 cross 4.38 eV above the valence-band top and 0.74 eV below the conduction-band bottom, so the donor level is at least that deep. The charge of −1 may not be stable at all, since the state at a charge of 0 may lie lower.", "Counting from the valence-band top, the study from r²SCAN+rVV10's energies, in the same gap, has (+1/0) at 4.00 eV; (0/−1) unsettled at 4.67 eV. That study's energy at a charge of 0 isn't plain r²SCAN's, whose self-interaction tends to spread a carrier. The trapped electron's energy is taken from its orbital, as calculated in the same structure without that carrier.", "At a charge of +1, it has 6 Cl at 2.56 to 2.68 Å, where Cd had 6 Cl at 2.52 to 2.72 Å. At a charge of −1, it has 6 Cl at 2.54 to 2.76 Å, where Cd had 6 Cl at 2.52 to 2.72 Å, and 2 Cl atoms have moved 1.0 to 1.1 Å off their sites.", "With self-interaction taken out, the study in r²SCAN traps an electron 1.12 eV from the conduction-band bottom, at a charge of 0. Methods can differ by half an eV or more on such a carrier, even on one structure.", "At a charge of −1 the extra electrons spread widely from each of the search's usual starting structures that settled in PBEsol, whose conduction band lies too low. So four distorted starting structures were relaxed again at a k-point where that band lies 0.57 eV higher. The lowest structure that kept those electrons localised was relaxed in r²SCAN+rVV10 at the usual k-point, and kept them there too.", "These further numbers aren't settled. A state at a charge of 0 isn't counted, since a carrier is bound less than in r²SCAN with its self-interaction taken out. If it is counted, then by HSE06's own states, at +1, 0 and −1, the metastable (+1/0) lies 0.38 eV below the conduction-band bottom.", "HSE06 often makes so wide a gap too narrow, by a few tenths of an eV or, in the widest, by over 2 eV, so levels may lie further from one edge or both than is given, and one just inside the true gap may be missed.", "The remaining notes are on the crystal's structure and ground state.", "Learned potentials relaxed some other structures of this formula and put them higher, and DFT didn't calculate them, so one may still be lower."], "on_the_method": {"known_error": "Twenty donors' levels were 0.13 eV from measured ones on average, but the eight deeper than 0.1 eV were 0.3 off and the worst 1.2."}}, "run_times": {"this_property": ["Our DFT code, r²SCAN single point, 2 runs (20 atoms): 18 s (20 k-points) and 30 s (84 k-points) on 4 vCPUs (AMD EPYC).", "Our DFT code, r²SCAN single point with band energies, 2 runs (20 atoms, 20 k-points): 10 s (bands at 22 k-points) and 18 s (bands at 61 k-points) on 16 vCPUs (AMD EPYC).", "Our DFT code, HSE06 single point with band energies (20 atoms, 18 k-points, bands at 2 k-points): 2.5 min on 16 vCPUs (AMD EPYC).", "Our DFT code, r²SCAN single point with band energies (20 atoms, 32 k-points, bands at 4 k-points): 23 s on 4 vCPUs (AMD EPYC).", "Our DFT code, r²SCAN DFPT Γ-point phonons, permittivity and Born charges with their ground state (20 atoms, 20 k-points, further k-points of its own for the field's response): 61 s on 16 vCPUs (AMD EPYC).", "pydefect, finite-size charge corrections, 19 runs: 2 to 4 s each on 4 vCPUs, summing to 52 s.", "Its runs, timed or not, include those on the perfect crystal, and the semilocal search for the defect's structures."]}}